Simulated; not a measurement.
{"material": "amorphous Ta₃₄Hf₂₉Y₂₄Ti₁₃ oxide", "family": "amorphous high-κ oxides", "design": {"base": "Ta", "second": "Ti", "second_percent": 13, "third": "Y", "third_percent": 24, "fourth": "Hf", "fourth_percent": 29, "nitrogen": 0}, "nominal_atomic_percent": {"Hf": 9.51, "O": 67.21, "Ta": 11.15, "Ti": 4.26, "Y": 7.87}, "method": "One cell of this glass, which learned potentials quenched from the melt and DFT then relaxed. One cell's values scatter about the glass's. Springs kept the hot anions from pairing. So fast a quench leaves more disorder than a real glass has, and the composition may really crystallise or unmix. VASP then calculated the cells in r²SCAN+rVV10 at one k-point, without spin. A cell counts as relaxed if no force is over 0.15 eV/Å. A learned potential proposes how the ions follow a strain or a field, and directions in which it slides are pinned. That can leave one cell's modulus a fifth too high. The moduli are Voigt's averages, an upper bound. Neighbours are counted within 1.32 times the cation's usual distance to its three nearest anions, and their means are over the cations. The mean bond length averages each kind of bond's median. The formation energy is from the elements' crystals and molecules, whose runs had their own cutoff and k-meshes, with no correction. The electrons' responses are plain r²SCAN's. The spectrum is of independent electrons on a finer mesh, with the empty bands raised by HSE06's shift. Tauc's line is fitted where α is 30,000 to 200,000 per cm, and no gap is given where it ends well below the cells' lowest transitions. The index is at 633 nm, from ε∞ in a finite field, with that spectrum's dispersion.", "check_against_measurements": {"summary": "Against measurements on dense films and bulk glasses of oxides and oxynitrides, this method's mean error, and its root-mean-square error in a change, were: density 1% low and 5% (45 cases); Young's modulus 18% low and 21% (29 cases); index 1% high and 3% (34 cases); dielectric constant κ 3% low and 37% (76 cases); Tauc gap 13% low and 23% (31 cases, and 1 with no value). Over amorphous materials of all sorts, they were 1% high and 2% for 50 bond lengths, and 1% high and 13% for 53 coordination numbers. No formation energy or thermal conductivity was compared.", "properties": {"density": {"bar": "met", "least_change_taken_as_resolved": "12%"}, "Young's modulus": {"bar": "missed, with an error in a change of 21% (23% among films), against a bar of 11% and 64% for predicting no change", "least_change_taken_as_resolved": "26%"}, "refractive index": {"bar": "missed, with an error in a change of 4.1% among films, against a bar of 3.5% and 19% for predicting no change", "least_change_taken_as_resolved": "7%"}, "dielectric constant κ": {"bar": "missed, with an error in a change of 37% (45% among films), against a bar of 15% and 90% for predicting no change", "least_change_taken_as_resolved": "57%"}, "Tauc gap": {"bar": "missed, with an error in a change of 23%, against a bar of 9% and 39% for predicting no change", "least_change_taken_as_resolved": "26%"}, "mean bond length": {"bar": "missed, with an error in a change of 2.7% among films, against a bar of 2% and 22% for predicting no change", "least_change_taken_as_resolved": "4%"}, "mean coordination number": {"bar": "missed, with an error in a change of 13% (15% among films), against a bar of 10% and 69% for predicting no change", "least_change_taken_as_resolved": "17%"}}}, "atoms_in_the_cell": {"Hf": 9, "O": 65, "Ta": 10, "Ti": 5, "Y": 8}, "density_g_per_cm3": 7.064, "youngs_modulus_gpa": 116.953, "mean_coordination": 6.094, "mean_bond_length_angstrom": 2.099, "formation_energy_ev_per_atom": -3.487, "static_dielectric_constant": 17.717, "refractive_index": 2.089, "tauc_gap_ev": 4.66, "bulk_modulus_gpa": 96.095, "shear_modulus_gpa": 45.081, "electronic_dielectric_constant": 4.213, "hse06_gap_between_levels_at_gamma_ev": 4.743, "failures": [], "structure_from_the_learned_potential": {"cubic_cell_side_angstrom": 10.881, "positions_angstrom": {"Hf": [[4.63, 9.992, 3.494], [0.263, 9.651, 1.048], [0.077, 4.151, 2.194], [3.866, 3.086, 9.358], [3.071, 6.722, 0.248], [3.337, 5.897, 6.486], [3.284, 2.16, 5.737], [1.008, 4.688, 9.483], [1.554, 7.578, 3.554]], "O": [[1.345, 5.059, 7.473], [9.544, 10.79, 1.049], [0.223, 5.117, 0.391], [3.235, 6.402, 4.49], [8.84, 3.697, 1.68], [2.013, 7.474, 6.61], [5.642, 9.01, 4.948], [9.605, 5.945, 2.555], [2.606, 4.138, 5.454], [0.236, 8.479, 8.135], [5.08, 6.858, 10.687], [7.723, 6.464, 4.469], [1.355, 5.582, 3.106], [4.518, 4.162, 7.58], [10.668, 8.64, 2.791], [2.076, 3.434, 2.361], [9.087, 10.495, 7.084], [6.951, 4.974, 7.808], [3.826, 5.596, 1.902], [10.212, 8.368, 10.753], [8.139, 8.023, 1.923], [10.363, 3.797, 4.068], [3.249, 8.662, 10.226], [5.32, 1.928, 6.01], [7.956, 4.718, 10.224], [8.344, 8.866, 4.724], [1.732, 2.67, 9.899], [8.745, 1.417, 3.285], [4.217, 3.096, 3.892], [9.478, 1.905, 6.05], [1.904, 7.789, 1.563], [0.552, 1.608, 7.484], [3.002, 4.816, 10.063], [5.4, 6.547, 6.23], [10.875, 2.264, 1.37], [3.781, 10.815, 1.701], [2.437, 10.162, 8.221], [1.638, 10.719, 10.771], [1.141, 0.089, 2.56], [2.766, 9.135, 3.883], [10.692, 7.107, 4.734], [5.68, 10.344, 10.442], [7.972, 2.684, 7.954], [7.464, 7.774, 10.204], [2.977, 1.958, 7.743], [6.534, 3.449, 2.72], [3.624, 1.185, 10.213], [7.431, 1.918, 0.47], [6.892, 5.778, 1.484], [3.806, 7.09, 8.184], [1.47, 1.719, 4.956], [7.454, 7.993, 7.359], [0.393, 10.026, 5.129], [5.345, 8.605, 2.056], [10.223, 3.354, 8.847], [5.339, 3.551, 10.828], [10.601, 0.247, 9.217], [5.673, 2.054, 8.687], [3.567, 0.408, 4.737], [8.015, 0.339, 9.203], [5.964, 0.677, 3.51], [1.587, 6.822, 9.671], [9.456, 4.891, 6.589], [9.886, 6.041, 8.944], [6.988, 3.48, 5.365]], "Ta": [[8.822, 4.548, 8.371], [6.241, 3.223, 7.148], [6.456, 7.56, 0.993], [9.21, 7.601, 3.511], [6.954, 3.88, 0.837], [6.768, 7.72, 5.616], [9.484, 1.271, 7.854], [3.099, 4.737, 3.356], [1.596, 0.865, 8.925], [2.149, 8.25, 8.442]], "Ti": [[1.705, 10.81, 4.287], [5.887, 2.34, 4.082], [9.132, 1.604, 1.59], [6.576, 0.971, 9.96], [3.859, 10.322, 10.862]], "Y": [[9.328, 0.015, 4.897], [2.11, 1.591, 1.26], [10.782, 6.735, 6.86], [9.315, 6.436, 0.328], [0.321, 3.373, 5.984], [5.943, 6.802, 8.616], [8.324, 4.379, 3.88], [9.142, 9.2, 9.014]]}}, "structure_relaxed_by_dft": {"cubic_cell_side_angstrom": 10.832, "positions_angstrom": {"Hf": [[4.617, 9.909, 3.546], [0.308, 9.59, 1.051], [0.082, 4.137, 2.167], [3.856, 3.055, 9.34], [3.05, 6.698, 0.242], [3.311, 5.879, 6.446], [3.292, 2.15, 5.716], [1.006, 4.678, 9.411], [1.528, 7.551, 3.557]], "O": [[1.355, 5.055, 7.407], [9.511, 10.721, 1.093], [0.238, 5.1, 0.367], [3.237, 6.388, 4.454], [8.819, 3.674, 1.678], [1.993, 7.461, 6.554], [5.593, 9.01, 5.063], [9.557, 5.9, 2.53], [2.619, 4.124, 5.407], [0.23, 8.49, 8.084], [5.042, 6.901, 10.634], [7.674, 6.425, 4.412], [1.361, 5.574, 3.077], [4.475, 4.121, 7.533], [10.614, 8.602, 2.772], [2.085, 3.442, 2.308], [8.959, 10.42, 7.013], [6.915, 4.944, 7.794], [3.829, 5.597, 1.874], [10.195, 8.351, 10.683], [8.138, 8.034, 1.859], [10.378, 3.771, 4.056], [3.192, 8.634, 10.172], [5.319, 1.87, 5.98], [8.008, 4.67, 10.175], [8.27, 8.833, 4.669], [1.762, 2.602, 9.857], [8.645, 1.473, 3.277], [4.201, 3.05, 3.858], [9.367, 1.91, 5.989], [1.89, 7.802, 1.556], [0.476, 1.482, 7.367], [2.982, 4.787, 10.033], [5.378, 6.503, 6.21], [0.001, 2.235, 1.36], [3.719, 10.653, 1.747], [2.448, 10.149, 8.188], [1.657, 10.721, 10.689], [1.139, 0.081, 2.57], [2.751, 9.082, 3.923], [10.623, 7.074, 4.696], [5.697, 10.143, 10.515], [7.933, 2.68, 7.941], [7.467, 7.738, 10.102], [2.925, 1.94, 7.723], [6.498, 3.474, 2.703], [3.863, 1.247, 10.372], [7.368, 1.903, 0.466], [6.889, 5.809, 1.409], [3.784, 7.06, 8.145], [1.477, 1.719, 4.94], [7.491, 7.908, 7.317], [0.366, 9.968, 5.126], [5.357, 8.508, 2.183], [10.245, 3.353, 8.706], [5.373, 3.65, 10.693], [10.464, 0.279, 9.197], [5.63, 1.996, 8.635], [3.553, 0.394, 4.753], [7.871, 0.312, 9.143], [5.934, 0.652, 3.478], [1.569, 6.791, 9.602], [9.382, 4.895, 6.509], [9.866, 6.029, 8.88], [6.916, 3.494, 5.352]], "Ta": [[8.789, 4.539, 8.315], [6.189, 3.197, 7.132], [6.433, 7.6, 0.963], [9.14, 7.556, 3.465], [6.948, 3.896, 0.836], [6.75, 7.68, 5.593], [9.358, 1.234, 7.791], [3.106, 4.723, 3.334], [1.512, 0.859, 8.847], [2.135, 8.233, 8.392]], "Ti": [[1.692, 10.752, 4.303], [5.881, 2.318, 4.053], [9.083, 1.586, 1.574], [6.451, 0.914, 9.976], [3.854, 10.267, 0.022]], "Y": [[9.254, 0.019, 4.83], [2.129, 1.58, 1.29], [10.711, 6.742, 6.813], [9.278, 6.428, 0.308], [0.316, 3.347, 5.992], [5.921, 6.773, 8.573], [8.331, 4.32, 3.919], [9.048, 9.138, 8.972]]}}, "run_times": ["melt and quench on the learned potential PET-MAD-S 1.6 (with VASP's single points, to correct its pressure), 6 runs (97 to 104 atoms): 7,096 to 14,790 s each on 4 vCPUs (AMD EPYC).", "r²SCAN+rVV10 relaxation in VASP, 6 runs (97 to 104 atoms): 1,033 to 2,668 s each on 16 vCPUs (AMD EPYC).", "r²SCAN response to a field in VASP, 4 runs (97 to 104 atoms): 2,264 to 2,887 s each on 16 vCPUs (AMD EPYC).", "r²SCAN+rVV10 force constants in VASP, 4 runs (97 to 104 atoms): 624 to 2,436 s each on 16 vCPUs (AMD EPYC, Intel Xeon).", "r²SCAN+rVV10 elastic constants in VASP, 6 runs (97 to 104 atoms): 1,327 to 2,570 s each on 16 vCPUs (AMD EPYC, Intel Xeon).", "HSE06 levels in VASP, 4 runs (97 to 104 atoms): 295 to 676 s each on 16 vCPUs (AMD EPYC).", "r²SCAN optical spectrum in VASP, 4 runs (97 to 104 atoms): 547 to 1,564 s each on 16 vCPUs (AMD EPYC, Intel Xeon)."]}